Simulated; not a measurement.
{"formula": "La6MgCu2", "space_group": "Immm", "property": "electric field gradients and quadrupole couplings", "method": {"name": "r²SCAN", "program": "dft", "known_error": "In our tests on 74 crystals, 83 quadrupole couplings of various elements lay typically 10% from the measured ones, and within 25% four times in five, though small ones can be far off."}, "notes": ["The gradients are for atoms at rest. Vzz is the tensor's principal value of largest size. A coupling is the size of eQVzz/h, for the isotope's tabulated quadrupole moment Q (Stone, IAEA, INDC(NDS)-0833, 2021). A site's number counts its element's sites in the structure's order."], "caution": "Some of these results are doubtful; see the notes after them.", "structure": {"cell": {"a": 9.6, "b": 10.623, "c": 11.049}, "sites": [["La", "8l", 0, 0.193, 0.2321], ["La", "8m", 0.3149, 0, 0.3288], ["La", "8n", 0.2938, 0.177, 0], ["Mg", "2a", 0, 0, 0], ["Mg", "2c", 0.5, 0.5, 0], ["Cu", "4g", 0, 0.3201, 0], ["Cu", "4j", 0.5, 0, 0.117]], "relaxed_in": "r²SCAN", "starting_structure": "a calculated one from the Alexandria database"}, "values": {"sites": {"La1": {"Vzz_1e21_V_per_m2": 6.88, "asymmetry": 0.59, "isotope": "139La", "quadrupole_coupling_size_MHz": 34.3, "highest_NQR_line_MHz": 7.07}, "La2": {"Vzz_1e21_V_per_m2": 5.68, "asymmetry": 0.02, "isotope": "139La", "quadrupole_coupling_size_MHz": 28.3, "highest_NQR_line_MHz": 6.06}, "La3": {"Vzz_1e21_V_per_m2": -9.24, "asymmetry": 0.07, "isotope": "139La", "quadrupole_coupling_size_MHz": 46.0, "highest_NQR_line_MHz": 9.86}, "Mg1": {"Vzz_1e21_V_per_m2": 0.56, "asymmetry": 0.03, "isotope": "25Mg", "quadrupole_coupling_size_MHz": 2.72, "highest_NQR_line_MHz": 0.815}, "Mg2": {"Vzz_1e21_V_per_m2": 0.34, "asymmetry": 0.81, "isotope": "25Mg", "quadrupole_coupling_size_MHz": 1.66, "highest_NQR_line_MHz": 0.453}, "Cu1": {"Vzz_1e21_V_per_m2": 2.85, "asymmetry": 0.77, "Vzz_axis": "along c", "isotope": "63Cu", "quadrupole_coupling_size_MHz": 15.1, "highest_NQR_line_MHz": 8.29}, "Cu2": {"Vzz_1e21_V_per_m2": 6.23, "asymmetry": 0.26, "Vzz_axis": "along a", "isotope": "63Cu", "quadrupole_coupling_size_MHz": 33.1, "highest_NQR_line_MHz": 16.8}}}, "ground_state": {"method": "r²SCAN", "program": "dft", "energy_above_hull_meV_per_atom": 39, "magnetic_order": "none"}, "notes_on_the_results": {"notes": ["By Löwdin's projections, Cu1's d orbitals hold 9.66 electrons, and dxy + dx²−y² − (dxz + dyz)/2 − dz² is +0.03, with z along the axis of Vzz; Cu2's d orbitals hold 9.66 electrons, and dxy + dx²−y² − (dxz + dyz)/2 − dz² is +0.01, with z along the axis of Vzz. These counts move charge from anions to cations, so they compare only between sites with like neighbours, and to about 0.03 electron. A positive imbalance makes Vzz more positive, but uneven p orbitals, which aren't counted, often outweigh it.", "At La1, La2, La3, Mg1 and Mg2, a coarser mesh of k-points may change the gradient by up to a quarter, or by 0.04 × 10²¹ V/m² where it is small.", "Where the asymmetry is near 1, Vzz's sign and axis say little."]}, "run_times": {"this_property": ["r²SCAN single point with electric field gradients, 2 runs (18 atoms): 36 s (192 k-points) and 63 s (7×7×7 k-mesh) on 16 vCPUs (Intel Xeon).", "r²SCAN single point (18 atoms, 192 k-points): 72 s on 16 vCPUs (Intel Xeon).", "Together these used 46 vCPU-minutes."]}}